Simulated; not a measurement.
{"material": "amorphous Sb₄₁Ge₂₆Te₃₃", "family": "selector and phase-change alloys", "design": {"base": "Sb", "second": "Ge", "second_percent": 26, "third": "Te", "third_percent": 33, "fourth": null, "fourth_percent": 0}, "nominal_atomic_percent": {"Ge": 26.0, "Sb": 41.0, "Te": 33.0}, "method": "One cell of this glass, which learned potentials quenched from the melt and DFT then relaxed. One cell's values scatter about the glass's. The melts were cooled under a load, which was chosen to bring six trial glasses near their measured densities. So fast a quench leaves more disorder than a real glass has, and the composition may really crystallise or unmix. The cells were relaxed in r²SCAN+rVV10 at one k-point, without spin, first by VASP and then more tightly by our DFT code, which moved this cell's atoms by up to 0.11 Å. The density, the neighbours, the spectrum and HSE06's levels are our DFT code's, of the cells as it left them. The moduli, the formation energy and any dielectric constant are VASP's, of the cells as VASP had left them. A cell counts as relaxed if no force is over 0.15 eV/Å. A learned potential proposes how the ions follow a strain or a field, and directions in which it slides are pinned. That can leave one cell's modulus a fifth too high. The moduli are Voigt's averages, an upper bound. Neighbours are counted within 0.4 Å of the sum of their covalent radii but not across four-membered rings, and their means are over the atoms. The mean bond length averages each kind of bond's median. The formation energy is from the elements' crystals and molecules, whose runs had their own cutoff and k-meshes, with no correction. The electrons' responses are plain r²SCAN's. The spectrum is our DFT code's, of independent electrons on a 2×2×2 mesh, with the empty bands raised by HSE06's shift. Tauc's line is fitted where α is 100,000 to 400,000 per cm. The index is at 1550 nm, from that spectrum alone. The index leaves out the defects' absorption, below the Tauc gap or under 0.25 eV in r²SCAN. A nearly gapless cell's index can be a fifth from the others'. In plain r²SCAN this cell's gap is 0.38 eV at Γ, but it has none on the spectrum's mesh, so a gap at Γ overstates its band gap.", "check_against_measurements": {"summary": "Against measurements on chalcogenide films and glasses, this method's mean error, and its root-mean-square error in a change, were: density 3% low and 4% (32 cases, and 1 with no value); Young's modulus 14% low and 20% (32 cases); index 7% high and 11% (18 cases); dielectric constant κ 4% high and 24% (8 cases, and 2 with no value); Tauc gap 22% low and 29% (27 cases). Over amorphous materials of all sorts, they were 1% high and 2% for 50 bond lengths, and 1% high and 13% for 53 coordination numbers. Between like materials the Tauc gap did no better than predicting no change. There were too few cases to judge dielectric constant κ. No formation energy or thermal conductivity was compared. The check didn't have our DFT code's relaxation, spectra and levels, so the errors with those are untested.", "properties": {"density": {"bar": "met", "least_change_taken_as_resolved": "10%"}, "Young's modulus": {"bar": "missed, with an error in a change of 20%, against a bar of 13% and 44% for predicting no change", "least_change_taken_as_resolved": "22%"}, "refractive index": {"bar": "missed, with an error in a change of 11%, against a bar of 3.5% and 22% for predicting no change", "least_change_taken_as_resolved": "13%"}, "mean bond length": {"bar": "missed, with an error in a change of 2.7% among films, against a bar of 2% and 22% for predicting no change", "least_change_taken_as_resolved": "4%"}, "mean coordination number": {"bar": "missed, with an error in a change of 13% (15% among films), against a bar of 10% and 69% for predicting no change", "least_change_taken_as_resolved": "17%"}}, "failed": {"Tauc gap, between like materials": "an error in a change of 29%, against a bar of 9% and 24% for predicting no change"}}, "atoms_in_the_cell": {"Ge": 27, "Sb": 42, "Te": 34}, "density_g_per_cm3": 5.938, "youngs_modulus_gpa": null, "mean_coordination": 3.223, "mean_bond_length_angstrom": 2.813, "formation_energy_ev_per_atom": 0.091, "refractive_index": 5.727, "bulk_modulus_gpa": null, "shear_modulus_gpa": null, "hse06_gap_between_levels_at_gamma_ev": 0.527, "failures": ["It gave no response to a field. As VASP had left it, its gap in r²SCAN is under 0.25 eV, which is too narrow for a finite field."], "structure_from_the_learned_potential": {"cubic_cell_side_angstrom": 14.574, "positions_angstrom": {"Ge": [[4.348, 13.028, 2.856], [5.328, 1.246, 9.944], [2.046, 1.41, 7.001], [2.285, 13.953, 10.4], [5.822, 5.152, 5.539], [12.968, 0.721, 5.918], [3.168, 9.931, 14.436], [13.417, 6.128, 11.697], [13.353, 10.873, 6.548], [4.47, 8.931, 3.498], [14.499, 0.265, 7.821], [0.24, 2.954, 13.089], [0.924, 10.405, 3.227], [1.36, 6.152, 7.234], [14.262, 8.268, 14.572], [1.023, 14.567, 2.692], [9.179, 11.646, 9.644], [4.661, 6.927, 9.436], [13.408, 1.159, 9.895], [7.994, 13.612, 12.243], [10.372, 14.349, 12.605], [11.88, 12.793, 2.916], [8.491, 9.577, 8.54], [11.605, 8.867, 3.374], [6.499, 12.735, 14.093], [11.006, 0.651, 10.4], [4.638, 6.404, 3.615]], "Sb": [[5.608, 10.456, 1.575], [13.196, 11.841, 10.781], [9.122, 2.788, 5.548], [7.051, 5.78, 9.434], [13.086, 3.26, 2.59], [10.827, 10.715, 5.088], [0.883, 2.258, 1.205], [8.169, 0.3, 2.553], [8.809, 5.712, 13.192], [3.89, 7.231, 6.962], [10.429, 8.48, 7.016], [12.768, 6.885, 4.722], [6.488, 10.707, 7.129], [10.853, 4.336, 11.62], [5.701, 1.046, 6.361], [9.318, 13.206, 6.264], [6.931, 13.076, 9.75], [12.906, 4.99, 7.9], [12.304, 3.448, 14.071], [14.026, 5.983, 2.193], [7.757, 5.291, 2.491], [2.984, 5.494, 10.9], [10.689, 1.2, 0.308], [3.289, 10.951, 4.785], [10.567, 0.369, 4.331], [1.965, 9.792, 10.311], [11.461, 6.031, 0.721], [2.959, 14.548, 13.876], [3.669, 10.029, 7.484], [6.322, 4.762, 12.036], [3.452, 3.162, 2.426], [9.266, 2.6, 9.74], [2.123, 3.809, 8.627], [8.142, 10.63, 3.186], [4.316, 7.827, 13.137], [11.291, 13.032, 8.871], [10.229, 4.93, 3.976], [11.575, 12.065, 13.263], [7.994, 0.507, 7.991], [0.873, 7.16, 9.862], [14.211, 3.678, 10.173], [4.827, 9.27, 10.716]], "Te": [[8.944, 12.651, 0.979], [14.431, 2.802, 5.148], [14.112, 13.157, 4.429], [0.618, 12.367, 8.111], [6.83, 13.221, 4.503], [12.965, 14.081, 0.738], [14.425, 14.276, 11.875], [13.051, 10.246, 1.671], [11.344, 2.657, 7.486], [4.614, 5.507, 1.113], [11.052, 6.355, 9.531], [5.301, 3.353, 8.136], [11.913, 7.969, 13.2], [5.428, 0.366, 0.722], [0.848, 10.21, 12.99], [9.479, 8.26, 1.954], [2.157, 8.409, 1.831], [0.835, 5.504, 13.716], [9.066, 11.022, 12.181], [1.964, 12.521, 1.284], [3.83, 14.065, 7.904], [3.125, 1.828, 11.383], [3.913, 12.53, 12.131], [6.743, 8.506, 14.418], [6.933, 8.809, 5.126], [12.587, 9.398, 8.67], [3.079, 0.467, 4.294], [0.283, 8.828, 5.427], [6.519, 3.036, 3.83], [8.297, 3.53, 0.361], [7.245, 2.029, 11.869], [2.456, 5.03, 4.356], [8.5, 5.705, 6.207], [8.115, 8.121, 10.691]]}}, "structure_relaxed_by_dft": {"cubic_cell_side_angstrom": 14.723, "positions_angstrom": {"Ge": [[4.353, 13.034, 3.296], [5.396, 1.191, 10.109], [2.144, 1.435, 7.049], [2.249, 14.026, 10.456], [5.875, 5.108, 5.688], [13.093, 0.705, 5.985], [3.273, 10.077, 14.652], [13.432, 6.105, 11.852], [13.451, 10.946, 6.529], [4.538, 9.04, 3.539], [0.038, 0.188, 7.832], [0.08, 2.854, 13.085], [0.879, 10.58, 3.181], [1.209, 6.445, 7.573], [14.531, 8.389, 0.036], [1.013, 0.063, 2.673], [9.313, 11.716, 9.725], [4.604, 7.1, 9.58], [13.569, 1.045, 9.917], [8.017, 13.64, 12.336], [10.395, 14.45, 12.702], [11.954, 12.888, 2.99], [8.671, 9.644, 8.561], [11.794, 8.958, 3.382], [6.417, 12.986, 14.234], [11.146, 0.611, 10.533], [4.677, 6.497, 3.783]], "Sb": [[5.699, 10.595, 1.623], [13.249, 11.916, 11.002], [9.274, 2.77, 5.556], [7.017, 5.927, 9.471], [13.397, 3.26, 2.556], [10.924, 10.833, 5.082], [1.045, 2.409, 1.112], [8.348, 0.26, 2.511], [8.872, 5.894, 13.317], [3.778, 7.341, 7.068], [10.544, 8.457, 6.991], [13.0, 7.009, 4.757], [6.631, 10.784, 7.166], [10.957, 4.439, 11.815], [5.799, 1.086, 6.514], [9.549, 13.396, 6.276], [7.062, 13.174, 9.794], [12.936, 4.982, 7.962], [12.302, 3.287, 14.13], [14.036, 6.087, 2.13], [7.82, 5.358, 2.6], [2.884, 5.673, 11.064], [10.717, 1.088, 0.268], [3.25, 10.975, 4.884], [10.78, 0.404, 4.233], [2.031, 10.025, 10.547], [11.54, 6.102, 0.557], [3.076, 0.07, 13.978], [3.827, 10.173, 7.574], [6.416, 4.894, 12.098], [3.521, 3.303, 2.496], [9.406, 2.596, 9.917], [2.104, 3.933, 8.848], [8.281, 10.664, 3.186], [4.415, 7.948, 13.278], [11.447, 13.123, 9.031], [10.28, 5.036, 4.152], [11.61, 12.173, 13.409], [8.125, 0.494, 8.069], [0.782, 7.445, 10.142], [14.276, 3.608, 10.245], [4.87, 9.452, 10.899]], "Te": [[8.888, 12.746, 0.906], [14.545, 2.825, 5.181], [14.234, 13.225, 4.375], [0.527, 12.365, 8.054], [7.181, 13.232, 4.546], [12.992, 14.267, 0.816], [14.565, 14.328, 11.963], [13.223, 10.287, 1.6], [11.456, 2.592, 7.52], [4.69, 5.608, 1.221], [11.057, 6.425, 9.466], [5.376, 3.278, 8.292], [12.186, 8.108, 13.302], [5.557, 0.597, 0.556], [0.919, 10.428, 13.197], [9.711, 8.187, 1.978], [2.197, 8.526, 1.869], [0.647, 5.375, 13.813], [9.134, 11.093, 12.294], [2.304, 12.743, 1.43], [3.88, 14.228, 7.977], [3.057, 1.816, 11.376], [3.994, 12.762, 12.27], [6.83, 8.617, 14.64], [7.036, 8.88, 5.146], [12.674, 9.414, 8.589], [2.983, 0.464, 4.453], [0.327, 8.954, 5.424], [6.566, 3.09, 3.89], [8.462, 3.75, 0.39], [7.331, 2.186, 11.992], [2.489, 5.1, 4.461], [8.575, 5.606, 6.391], [8.174, 8.204, 10.708]]}}, "structure_as_vasp_had_left_it": {"cubic_cell_side_angstrom": 14.729, "positions_angstrom": {"Ge": [[4.361, 13.059, 3.194], [5.404, 1.204, 10.111], [2.131, 1.459, 7.041], [2.254, 14.07, 10.474], [5.884, 5.11, 5.685], [13.084, 0.716, 6.003], [3.25, 10.087, 14.654], [13.426, 6.143, 11.841], [13.452, 10.963, 6.551], [4.577, 9.035, 3.55], [0.033, 0.208, 7.85], [0.106, 2.895, 13.084], [0.882, 10.575, 3.221], [1.233, 6.415, 7.555], [14.527, 8.389, 0.054], [0.994, 0.051, 2.675], [9.314, 11.726, 9.721], [4.629, 7.099, 9.577], [13.573, 1.063, 9.937], [8.029, 13.642, 12.341], [10.409, 14.46, 12.704], [11.966, 12.858, 3.003], [8.664, 9.651, 8.559], [11.775, 8.95, 3.403], [6.432, 12.945, 14.234], [11.148, 0.618, 10.529], [4.675, 6.482, 3.76]], "Sb": [[5.695, 10.586, 1.6], [13.273, 11.936, 10.982], [9.278, 2.755, 5.558], [7.046, 5.92, 9.463], [13.417, 3.261, 2.546], [10.891, 10.826, 5.099], [1.063, 2.396, 1.1], [8.351, 0.255, 2.508], [8.874, 5.901, 13.324], [3.802, 7.32, 7.057], [10.555, 8.451, 7.014], [12.991, 6.994, 4.773], [6.597, 10.793, 7.184], [10.972, 4.442, 11.821], [5.784, 1.099, 6.507], [9.538, 13.401, 6.283], [7.057, 13.185, 9.796], [12.972, 5.012, 7.963], [12.325, 3.296, 14.137], [14.037, 6.102, 2.126], [7.831, 5.363, 2.613], [2.889, 5.69, 11.064], [10.725, 1.096, 0.271], [3.278, 10.988, 4.856], [10.784, 0.408, 4.236], [2.058, 10.039, 10.511], [11.529, 6.106, 0.549], [3.065, 0.048, 13.991], [3.778, 10.153, 7.557], [6.418, 4.885, 12.093], [3.515, 3.282, 2.511], [9.413, 2.612, 9.92], [2.134, 3.901, 8.86], [8.283, 10.671, 3.183], [4.395, 7.946, 13.272], [11.449, 13.137, 9.013], [10.292, 5.033, 4.159], [11.634, 12.179, 13.405], [8.12, 0.515, 8.066], [0.785, 7.458, 10.113], [14.295, 3.624, 10.261], [4.9, 9.453, 10.895]], "Te": [[8.916, 12.736, 0.907], [14.546, 2.837, 5.188], [14.243, 13.223, 4.403], [0.54, 12.391, 8.079], [7.173, 13.235, 4.544], [12.998, 14.263, 0.829], [14.572, 14.361, 11.99], [13.198, 10.295, 1.631], [11.467, 2.625, 7.529], [4.672, 5.581, 1.198], [11.067, 6.433, 9.47], [5.378, 3.304, 8.286], [12.168, 8.127, 13.311], [5.55, 0.523, 0.61], [0.898, 10.4, 13.166], [9.695, 8.173, 1.982], [2.18, 8.525, 1.863], [0.644, 5.435, 13.817], [9.155, 11.091, 12.296], [2.25, 12.717, 1.407], [3.863, 14.262, 8.003], [3.083, 1.85, 11.416], [4.005, 12.761, 12.265], [6.829, 8.589, 14.631], [7.022, 8.889, 5.15], [12.676, 9.436, 8.631], [2.984, 0.435, 4.449], [0.322, 8.934, 5.473], [6.583, 3.068, 3.899], [8.459, 3.749, 0.393], [7.35, 2.178, 12.008], [2.481, 5.099, 4.465], [8.587, 5.622, 6.4], [8.19, 8.206, 10.717]]}}, "notes_on_the_results": {"why_null": "Values of youngs_modulus_gpa, bulk_modulus_gpa and shear_modulus_gpa that aren't known to be sound are left out."}, "run_times": ["melt and quench on a learned NEP in LAMMPS, and an anneal on PET-MAD-S 1.6, 6 runs (97 to 103 atoms): 919 to 1,229 s each on 4 vCPUs (AMD EPYC).", "r²SCAN+rVV10 relaxation in our DFT code, 6 runs (97 to 103 atoms): 80 to 167 s each on 8 vCPUs (AMD EPYC).", "r²SCAN optical spectrum and HSE06 levels in our DFT code, 6 runs (97 to 103 atoms): 104 to 214 s each on 16 vCPUs (AMD EPYC, Intel Xeon)."]}